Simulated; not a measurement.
{"formula": "CaRh3O4", "space_group": "Pm-3n", "property": "magnetic ordering temperature, exchange couplings and magnons", "method": {"name": "r²SCAN linear response, with a classical Monte Carlo", "program": "The DFT code and UppASD 6.0.2"}, "notes": ["These values belong to the calculated collinear order, which may well not be the real one, and another order would have others.", "The spins are turned slightly, with all the electrons free to relax, and the energy is mapped on E = −Σ J e·e over pairs of unit vectors, so a positive J favours parallel spins.", "The Curie–Weiss temperature is much rougher than an ordering temperature, and can have the wrong sign where couplings compete.", "A coupling's neighbours are the number of such pairs that an atom of its first site has, on average.", "The remaining notes are on the crystal's structure and ground state.", "Without a U, r²SCAN can turn an insulating oxide or halide with moments into a metal.", "r²SCAN can give a metal moments that are too large, or that the real one lacks, and can choose the wrong order."], "caution": "Some of these results are doubtful; see the notes after them.", "structure": {"cell": {"a": 5.685}, "sites": [["Ca", "2a", 0, 0, 0], ["Rh", "6c", 0.25, 0, 0.5], ["O", "8e", 0.25, 0.25, 0.25]], "relaxed_in": "r²SCAN", "starting_structure": "a calculated one from the Alexandria database"}, "values": {"curie_temperature_K": 60, "mean_field_temperature_K": 85, "curie_weiss_temperature_K": 85, "model_keeps_the_order": true, "magnon_bandwidth_meV": 242, "spin_wave_stiffness_meV_Å2": 293, "exchange_stiffness_pJ_per_m": 1.4, "mean_spins_with_what_they_induce_μB": {"Rh": 0.37}, "chief_couplings": [{"pair": "Rh–Rh", "distance_Å": 2.84, "neighbours": 2, "J_meV": -2.23}, {"pair": "Rh–Rh", "distance_Å": 3.48, "neighbours": 8, "J_meV": 3.59}, {"pair": "Rh–Rh", "distance_Å": 5.32, "neighbours": 16, "J_meV": 0.08}, {"pair": "Rh–Rh", "distance_Å": 5.69, "neighbours": 2, "J_meV": -1.74}, {"pair": "Rh–Rh", "distance_Å": 5.69, "neighbours": 4, "J_meV": -0.14}, {"pair": "Rh–Rh", "distance_Å": 6.36, "neighbours": 4, "J_meV": -0.86}, {"pair": "Rh–Rh", "distance_Å": 6.36, "neighbours": 4, "J_meV": 0.18}, {"pair": "Rh–Rh", "distance_Å": 6.67, "neighbours": 8, "J_meV": -0.24}, {"pair": "Rh–Rh", "distance_Å": 8.53, "neighbours": 2, "J_meV": 1.55}, {"pair": "Rh–Rh", "distance_Å": 8.53, "neighbours": 8, "J_meV": -0.01}]}, "ground_state": {"method": "r²SCAN", "program": "dft", "energy_above_hull_meV_per_atom": 39, "magnetic_order": "ferromagnetic", "kind_of_order_is_decided_in_this_method": false}, "notes_on_the_results": {"notes": ["No d or f shell in it has a moment of over 0.25 μB, so the model takes the atoms with the largest moments for its spins. Such moments needn't act as rigid spins, so its temperatures may be far off.", "An oxide or a halide without a gap is often a false metal, whose couplings can be far from the real crystal's.", "In this calculation it is a metal.", "All of one atom's couplings add up to: Rh +21.9 meV. The model fades them out between 12 and 24 Å, and each sum is of the faded ones, though the chief couplings are given whole.", "In the model this order is stable against every small turn, so no spiral, canting or other order lies lower.", "Moments this small change their size as they turn, which the model leaves out, so the temperatures may be wrong by a factor of two or more. Couplings that oppose this order cancel 49% of those that favour it. The Monte Carlo's figure is sensitive to errors in that share.", "The magnons are from linear spin-wave theory without anisotropy. The higher magnons would be broadened by the electrons' spin flips. The model holds these small moments at a fixed size, so its magnons may be far off.", "The response is on a k-mesh of 500 points, with a smearing of 0.1 eV.", "A metal's distant couplings converge slowly. In our test on 142 metals of up to 16 atoms, by the force theorem, a k-mesh 1.5 times as fine, with the couplings faded out by 36 Å, changed the mean-field temperature by a median 1%. It changed those stiffnesses and magnon speeds that we would give as values by a median 3%, and one in ten by over 14%, and it reversed the order's stability against small turns in 9 of the metals.", "The remaining notes are on the crystal's structure and ground state.", "The magnetic order is undecided, since a rougher run with opposed spins, which are slight within the atomic spheres, ended near or below parallel spins and wasn't followed up."]}, "run_times": {"this_property": ["r²SCAN single point (16 atoms, 5×5×5 k-mesh, spin-polarised, light settings): 8 s on 4 vCPUs (AMD EPYC).", "r²SCAN single point with exchange couplings (16 atoms, 500 k-points, spin-polarised): 7.8 min on 8 vCPUs (Intel Xeon).", "UppASD, classical Heisenberg Monte Carlo temperature scan with the model's ground state and spin waves (6 spins and 5,616 couplings per cell, supercells of some thousands of spins): 6.0 min on 4 vCPUs (AMD EPYC).", "Together these used 87 vCPU-minutes."]}}